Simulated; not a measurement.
{"formula": "Cs2NpI5Br", "space_group": "I4mm", "property": "relaxed structure and formation energy", "method": {"name": "r²SCAN+rVV10", "program": "dft", "known_error": "On compounds of Pa to Cm in our tests, with or without rVV10, it missed over 50 measured formation enthalpies by 0.07 to 0.08 eV per atom and 147 volumes by 2.2% on average."}, "notes": ["A learned potential took the relaxation's first steps, and DFT finished it. No distortion of lower symmetry was looked for, except any that an order of spins or orbitals brings, so the crystal may be unstable against one.", "The values with spin–orbit coupling rest on a further run, with no atom moved and the spins started along c. All the others leave it out. With Pa to Cm we haven't tested the coupling's effect on the formation energy against measurement, and it can differ much between functionals and between programs.", "The hull is built from a list of measured and predicted phases of these elements, in the same method. Most of those were relaxed by a learned potential and then loosely by DFT, which in a few left the potential's cell as it was.", "In our tests the cohesive energies of Th to Cm missed by up to 1 eV per atom.", "A label such as I1 counts that element's sites, in the structure's order.", "Our list of phases has no other structure of this formula, so none was compared.", "A partly filled 5f shell has several states in r²SCAN, and a calculation can end in one that is up to 0.1 eV per atom above the lowest, with another gap and another ranking of the magnetic orders.", "The moments on neptunium are the spins alone, without the orbital moment, which opposes the spin and is usually as large or larger. The real moments on neptunium, and their order, may be quite different, or they may vanish.", "Neptunium has no stable isotope, so this crystal is radioactive.", "Its gap is called direct or indirect in the zone of the magnetic cell, which is twice as large as the crystal's primitive cell and folds its bands. r²SCAN puts the filled 5f levels of neptunium too high and the empty ones too low, so the real gap may be much wider than r²SCAN's, as it was by 1.5 to 2 eV in our tests of three dioxides.", "With spin–orbit coupling a gap in r²SCAN+rVV10 is usually too narrow, so it needn't be nearer the real one than the gap without.", "r²SCAN+rVV10 can choose the wrong magnetic order, or give one to a crystal that really has none."], "structure": {"cell": {"a": 8.333, "c": 11.486}, "sites": [["Cs", "4b", 0, 0.5, 0], ["Np", "2a", 0, 0, 0.2456], ["I", "2a", 0, 0, 0.5047], ["I", "8c", 0.2537, 0.2537, 0.251], ["Br", "2a", 0, 0, 0.0068]], "relaxed_in": "r²SCAN+rVV10", "before_relaxation": {"source": "a calculated one from the Alexandria database", "space_group": "I4mm", "cell": {"a": 8.599, "c": 11.908}, "sites": [["Cs", "4b", 0, 0.5, 0], ["Np", "2a", 0, 0, 0.2468], ["I", "2a", 0, 0, 0.4989], ["I", "8c", 0.2478, 0.2478, 0.2501], ["Br", "2a", 0, 0, 0.0157]]}}, "values": {"formation_energy_eV_per_atom": -1.575, "energy_above_hull_meV_per_atom": 4, "cohesive_energy_eV_per_atom": 3.27, "band_gap_eV": 1.43, "gap_is_direct": false, "least_direct_gap_eV": 1.49, "density_g_per_cm3": 5.07, "volume_Å3_per_atom": 44.31, "magnetic_order": "antiferromagnetic", "kind_of_order_is_decided_in_this_method": true, "net_moment_μB_per_formula_unit": 0.0, "formation_energy_with_spin_orbit_eV_per_atom": -1.563, "band_gap_with_spin_orbit_eV": 1.28, "dimensions_of_bonding": 3, "is_polar": true, "nearest_neighbours_Å": {"Np–Br": 2.74, "Np–I": 2.98, "Cs–I": 4.11}, "neighbours": {"Cs": "10 I (4 at 4.11, 4 at 4.12 and 2 at 4.17 Å) and 2 Br at 4.17 Å [CsI₁₀Br₂ cuboctahedron]", "Np": "1 Br at 2.74 Å and 5 I (1 at 2.98 and 4 at 2.99 Å) [NpBrI₅ octahedron]", "I1": "1 Np at 2.98 Å and 4 Cs at 4.17 Å", "I2": "1 Np at 2.99 Å and 4 Cs (2 at 4.11 and 2 at 4.12 Å)", "Br": "1 Np at 2.74 Å and 4 Cs at 4.17 Å"}, "lowest_mixture_of_other_formulas": [{"formula": "Cs2NpI6", "space_group": "Fm-3m", "share_of_atoms": 0.833, "formation_energy_eV_per_atom": -1.507, "structure_is_by_analogy": true}, {"formula": "Cs2NpBr6", "space_group": "Fm-3m", "share_of_atoms": 0.167, "formation_energy_eV_per_atom": -1.94, "structure_is_from": "the Materials Project"}], "energy_above_that_mixture_meV_per_atom": 4}, "notes_on_the_results": {"notes": ["The formation energy is relative to bcc Cs, α-Np, solid I₂ and solid Br₂."]}, "run_times": {"relaxation_and_ground_state": ["The learned potential PET-OMat, first guess at the structure, which DFT may not use (9 atoms): 10 s on 4 vCPUs (AMD EPYC).", "r²SCAN+rVV10 single point, 4 runs (spin-polarised): from 64 s (9 atoms, 16 k-points, light settings) to 2.9 min (9 atoms, 3×3×3 k-mesh) on 4 vCPUs (Intel Xeon), summing to 7.8 min.", "r²SCAN+rVV10 relaxation, 4 runs (spin-polarised): from 43 s (9 atoms, 5×5×5 k-mesh, 2 steps) to 13 min (18 atoms, 64 k-points, 6 steps) on 16 vCPUs, summing to 18 min.", "r²SCAN+rVV10 relaxation (18 atoms, 72 k-points, spin-polarised, 2 steps): 6.2 min on 32 vCPUs (Intel Xeon).", "r²SCAN+rVV10 single point with band energies, 5 runs (18 atoms, spin-polarised): from 2.1 min to 18 min (both of those: 72 k-points, bands at 41 k-points) on 16 vCPUs, summing to 35 min.", "r²SCAN+rVV10+SOC single point with band energies, 2 runs (18 atoms, 8 k-points): 15 min (bands at 11 k-points) and 57 min (with a search for the band edges over many further k-points) on 16 vCPUs (Intel Xeon).", "Together these used 37 vCPU-hours."]}}